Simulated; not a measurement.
{"property": "adsorption energy", "adsorbate": "hexyne", "adsorbate_name": "3-hexyne", "adsorbate_formula": "C6H10", "surface": "bare Cu(111)", "series": ["Adsorption of hexyne on the close-packed faces of bare metals, changing the metal", "Adsorption of hexyne on the metals, nitrides and oxides that meet in selective deposition, changing the surface"], "definition": "The energy of the slab with one adsorbate, less those of the relaxed clean slab and the free adsorbate, so that a negative one means binding. It has no zero-point, thermal or spin–orbit term.", "method": "Plane-wave PAW DFT, with a dipole correction and Gaussian smearing of 0.2 eV, extrapolated to none. r²SCAN+rVV10 relaxed the slabs at a cutoff of 570 eV with a shifted 2×2 mesh, and their energies are single points with a shifted 3×3 mesh. rev-vdW-DF2 and vdW-DF2 each relaxed the lowest structure and its references again, with no search of its own (so a looser form may be lower in it) and with the slab scaled to its own lattice, at 510 eV (570 for vdW-DF2). The free adsorbate is in a box, at Γ with 0.01 eV of smearing, relaxed from a conformer that the learned potential OrbMol chose. The DFT code's cutoffs are the middle of a smooth edge, and its single points have its search for lower electronic states. The slab's runs have no spin.", "slab": "The slab was cut from the bulk crystal, with 4 atomic layers. The lowest 2 are held at the bulk's places. Its pattern was then repeated in a wider cell. Its cell has 108 Cu, and one adsorbate on one side, which is 0.67 per nm².", "search": "The learned potential PET-MAD with D3 and another learned potential proposed poses from 240 starts and 48 further moves. DFT took a few steps in 8 trials, and went on to relax 2. The search was for the whole molecule, and didn't look for its reactions, whose products may lie much lower. Starts were put in contact, so a barrier may lie between the gas and a structure here.", "known_errors": "Against 16 measured energies of NH₃ and small organic molecules on Cu, Ag, Au and Pt, r²SCAN+rVV10 failed our check. It missed them by 0.22 eV on average (31% of their mean), always binding too strongly, and changes between like cases by 0.22 eV (42%). The other methods' errors in the energies were 11% in rev-vdW-DF2, 34% in vdW-DF2 and 55% in RPBE (4 cases). Against the RPA on its own structures, on Cu, Ru, Mo and TiN, r²SCAN+rVV10 bound molecules more strongly by 0.42 eV on average (44%, in 38 cases), and atoms and radicals by 0.45 eV (12%, in 17). rev-vdW-DF2 did so by 21% and 13%. In 70 random cases, two searches that were at least as thorough as this one differed by over 0.05 eV in five (by up to 1.2 eV, or about 50%), and in a sixth only one of them found a minimum with the molecule whole. So a lower structure is missed in a few per cent or more. In 25 cases, 1.3 to 2 times the area moved the energy by 0.02 eV on average (1%), and 0.19 at most. On ten metallic faces two more held layers moved CO's and O's energies by 0.06 eV on average (2%), and by 0.13 at most.", "adsorption_energy_eV": {"r²SCAN+rVV10": -1.97, "rev-vdW-DF2": -1.52, "vdW-DF2": -0.27}, "agreement": "The 3 functionals agree on the sign. They span 1.70 eV, or 86% of r²SCAN+rVV10's value.", "log10_of_the_desorption_rate_per_s": {"about": "Only an estimate, which takes the binding energy for the barrier. Its prefactor of 1e16 per second is assumed, and could be off by two or three powers of ten. Each 0.1 eV of error in the energy is about another, and r²SCAN+rVV10 mostly binds too strongly, so the true rate is probably higher, and may lie outside the range. A reaction may come first.", "150 °C": {"r²SCAN+rVV10": -7, "range_over_the_functionals": [-7, 13]}, "300 °C": {"r²SCAN+rVV10": -1, "range_over_the_functionals": [-1, 14]}}, "in_r²SCAN+rVV10": {"geometry": {"about": "A bond here is a distance within 0.4 Å of the sum of two covalent radii, or 0.3 Å with H.", "binding": "2 of its C are each bonded to 3 Cu of the surface.", "bonds_to_the_surface": {"adsorbate C (which had bonds to 2 C) to surface Cu": {"ang": [2.06, 2.06, 2.09, 2.1, 2.12, 2.12], "bond_index_ICOBI": [0.29, 0.29, 0.19, 0.19, 0.17, 0.17]}}, "height_of_its_lowest_C_over_the_outermost_Cu_ang": 1.52, "its_most_changed_bonds_free_and_adsorbed_ang": {"C–C": [[1.205, 1.371], [1.453, 1.519], [1.453, 1.519], [1.532, 1.527]]}, "largest_move_in_the_slab_but_for_H_ang": {"Cu": 0.16}, "shortest_distance_to_its_periodic_images_ang": 7.39}, "parts_of_the_energy_eV": {"straining_the_slab": 0.17, "straining_the_adsorbate": 3.07, "joining_the_two_in_those_shapes": -5.21}, "rVV10's_term_within_the_whole_eV": -0.6, "bader_charges_e": {"net_on_the_adsorbate's_atoms": -0.61, "at_its_closest_bonds_before_and_after": {"adsorbate C (which had bonds to 2 C)": [-0.21, -0.4], "surface Cu": [-0.03, 0.15]}}, "dipole_of_the_free_adsorbate_debye": 0.13, "work_function_clean_and_covered_eV": [4.94, 4.32], "d_band_centre_of_the_clean_site_from_the_fermi_level_eV": {"Cu": -2.6}, "other_relaxed_structures": [{"binding": "2 of its C are each bonded to 3 Cu of the surface.", "closest_bonds": ["adsorbate C (which had bonds to 2 C) to surface Cu, 2.07 Å", "adsorbate C (which had bonds to 2 C) to surface Cu, 2.08 Å"], "energy_from_the_same_zero_eV": -1.94}], "structure": {"about": "In Å, from the slab's nearest atom, with z along the outward normal.", "cell_ang": [[13.081, 0.0, 0.0], [-6.541, 11.329, 0.0], [0.0, 0.0, 30.0]], "adsorbate": ["C -1.16 1.09 3.19", "C 0.21 0.57 2.75", "C 0.69 1.25 1.48", "C 1.42 2.42 1.48", "C 1.90 3.10 2.75", "C 3.25 2.55 3.21", "H -1.15 2.17 3.32", "H -1.46 0.62 4.13", "H -1.92 0.86 2.43", "H 0.15 -0.51 2.60", "H 0.95 0.74 3.55", "H 1.98 4.18 2.60", "H 1.16 2.95 3.54", "H 3.22 1.47 3.34", "H 3.56 3.01 4.15", "H 4.03 2.77 2.46"], "nearest_atoms_of_the_slab": ["Cu 0.00 0.00 0.00", "Cu 2.12 3.67 0.01", "Cu 2.26 1.14 0.05", "Cu -0.14 2.54 0.05", "Cu -2.25 1.22 -0.06", "Cu 4.37 2.46 -0.05", "Cu -2.20 -1.31 -0.06", "Cu -0.03 -2.56 -0.06", "Cu 4.32 4.98 -0.06", "Cu 2.15 6.23 -0.06", "Cu -0.06 5.03 -0.06", "Cu 2.18 -1.35 -0.07", "Cu 1.42 2.46 -2.08", "Cu -4.39 -0.06 -0.05", "Cu 6.51 3.73 -0.05", "Cu 4.39 -0.09 -0.05", "Cu -0.75 1.23 -2.07", "Cu -2.27 3.76 -0.05", "Cu 1.44 -0.04 -2.07", "Cu -4.41 2.47 -0.04", "Cu 6.53 1.20 -0.04"]}}, "as_the_other_functionals_relaxed_it": {"rev-vdW-DF2": {"lattice_longer_by_percent": 1.3, "bond_from_its_C_to_Cu_ang": 2.08}, "vdW-DF2": {"lattice_longer_by_percent": 5.4, "bond_from_its_C_to_Cu_ang": 2.15}}, "orbital_levels_from_the_vacuum_eV": {"about": "An empty level within 1.2 eV of the vacuum is left out.", "r²SCAN+rVV10": {"free_adsorbate": {"highest_filled": -6.05}}}, "runs_below": "They are those on the slab with its adsorbate, and any that ran out of memory. The references' had like inputs, and are left out with their warnings. The first steps were stopped after six on purpose, which the DFT code can call a failure.", "run_times": ["run in the DFT code that needed more memory, 2 runs: 30 to 283 s each on 8 vCPUs (AMD EPYC).", "relaxations with a learned potential, and not DFT (124 atoms): 33 s on one shared H100.", "search for poses with the learned potential PET-MAD-S 1.6.0 and D3 (124 atoms): 1,663 s on 16 vCPUs (AMD EPYC).", "r²SCAN+rVV10 first steps from several poses in the DFT code, 2 runs (124 atoms): 2,468 to 2,895 s each on 8 vCPUs (AMD EPYC).", "r²SCAN+rVV10 relaxation (124 atoms): 259 s on 8 vCPUs (AMD EPYC).", "r²SCAN+rVV10 single point, 2 runs (124 atoms): 1,046 to 1,130 s each on 16 vCPUs (AMD EPYC, Intel Xeon).", "rev-vdW-DF2 relaxation (124 atoms): 453 s on 8 vCPUs (AMD EPYC).", "rev-vdW-DF2 single point (124 atoms): 197 s on 16 vCPUs (AMD EPYC).", "vdW-DF2 relaxation (124 atoms): 901 s on 16 vCPUs (AMD EPYC).", "vdW-DF2 single point (124 atoms): 159 s on 32 vCPUs (AMD EPYC)."]}